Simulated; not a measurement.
{"property": "core-level binding energies and their shifts (XPS)", "surface": "Mo(110), with half a layer of O in threefold hollows (2×1)", "species": "AsH3 (arsine), after a reaction on the surface. It is split into AsH (bonded to the surface's Mo) and 2 × H (bonded to the surface's Mo). Within the adsorbate 2 As–H bonds opened.", "structure_from": "r²SCAN+rVV10 in our DFT code relaxed it, after a search with a learned potential. That search was for the whole adsorbate and met this product on the way, so other products may lie lower, and the barrier to it wasn't calculated. In that functional it lies at -2.09 eV from the clean slab and the free adsorbate.", "series": ["Core levels of the products of the adsorption of the hydrides of Ge, As, Se and Br on Mo(110), with half a layer of O in threefold hollows (2×1), changing the element", "Core levels of the products of the adsorption of the hydrides of group 15 on Mo(110), with half a layer of O in threefold hollows (2×1), changing the element", "Core levels of the products of the adsorption of AsH3 on metals with adsorbed O, changing the metal, with its usual cover of O", "Core levels of the products of the adsorption of AsH3 on the metals, nitrides and oxides that meet in selective deposition, changing the surface"], "slab": "The slab was cut from the bulk crystal, with 4 atomic layers. The lowest 2 are held at the bulk's places. Here its cell has 64 Mo, 8 O, As and 3 H in all, on 1.12 nm², which makes 0.89 of the added species per nm². The pattern of O is borrowed from W(110).", "definition": "A binding energy is the energy that takes one electron out of that atom's core shell, with the other electrons relaxed and the nuclei held, as in the main line of an X-ray photoelectron spectrum (XPS). It counts from the Fermi level. For a shift from a gas, the clean face's work function is added. A shift is this line less the other, so that a positive one is a higher binding energy. Its initial-state part is the change in the depth of the shell's Kohn–Sham level without a hole, and its final-state part is the rest, which is negative where the hole is better screened. Satellites, multiplets and vibrations are left out.", "method": "Plane-wave PAW DFT in VASP 6.6.1, in r²SCAN, RPBE and PBEsol, all on that one structure, with a cutoff of 450 eV, real-space projectors, Gaussian smearing of 0.15 eV, a Γ-centred 3×3 mesh, and the Coulomb kernel cut off across the vacuum. The PAW files are Mo_sv, O, As_GW and H. Each energy is the difference of two self-consistent total energies, with and without the hole (ΔSCF). The hole is spherical and has no spin, and the rest of the core is frozen. The runs have no spin. The electron goes to the Fermi level. Our own classical correction, for a charge and its mirror image with the calculated dipole, takes out the repulsion of the hole's periodic images. Charges are Bader's, from critic2, and count the hole's own. They're only a rough guide to a shift, since a hole makes its atom's basin swell, and the border between two atoms of one element moves easily. So a species' gain of Bader electrons overstates what the hole draws from the slab, most of all where its atom is bonded to the surface. A bond here is a distance within about 0.4 Å of the sum of two covalent radii.", "scale": "The calculation gives only differences, so each functional is made to match one measured line of each element, which no shift depends on: As 3d5/2 at 41.7 eV from the Fermi level in arsenic (as given by the X-Ray Data Booklet); Mo 3d5/2 at 227.9 eV from the Fermi level in molybdenum (as given by the X-Ray Data Booklet).", "known_errors": "Our lab check was on faces of metals, clean and with atoms or small molecules. r²SCAN missed 19 measured shifts of the substrate's own top atoms by 0.07 eV on average, or 20% of their mean size (RPBE by 0.06 eV and PBEsol by 0.06 eV), and by 0.1 at most, and had the right sign in 15 of the 15 of 0.2 eV or more. It missed 34 binding energies by 0.20 eV on average, or 0.05% (RPBE by 0.26 eV and PBEsol by 0.27 eV), and by 0.7 at most. In a change of those from one species or surface to another it missed by 0.29 eV, or 23% of the changes' mean size. That met our own marks. It had no case like this one, with such a species on this sort of substrate, so these values' errors may be larger. The scale of As is set in a metallic crystal, and carries over to other materials less well. On such scales r²SCAN's binding energies of gases were off from measurements by -0.1 to +0.1 eV for Sn, -1.2 to -0.3 eV for Ti, -1.1 to -0.3 eV for Cr, +0.3 to +0.4 eV for Fe and +0.2 to +0.9 eV for Co (at most 0.3%), and no other element was tested. A distance between such a line and another element's has that error too, and shifts between like compounds should be surer. On the molecules by which we chose the PAW files, r²SCAN's shifts differed on average from those of all-electron PySCF, whose whole core relaxes, by 0.07 eV for As (3%; 3 molecules; 0.03 eV in the final-state part alone) and 0.17 eV for Mo (3%; 4 molecules; 0.04 eV in the final-state part alone). In tests on Al, Cu or Ru, a line moved by 0.02 eV on average and 0.07 at most with the holes twice as far apart, at the same coverage (6 holes, in PBEsol); by 0.01 eV on average and 0.02 at most with a finer k-mesh (6 holes, in PBEsol); by 0.04 eV on average and 0.14 at most with a cutoff of 600 eV and exact projectors (6 holes, in r²SCAN). At the top of a tall species the holes' distance moved one by 0.11 eV. No thicker slab of a metal was tested. No shift of a surface species from a free molecule was checked against measurements, and such a one also has the error of the face's vacuum level. The lines are for this coverage, and include the field of the species in the other cells. In three PBEsol tests outside metals, a quarter of the coverage moved a line by 0.14 to 0.37 eV, or 14 to 27% of the species' change to the vacuum level. A line also depends on its structure: bonds 0.02 Å shorter moved one molecule's Hf 4f by 0.22 eV.", "substrate": {"about": "Its own lines are of a hole in a supercell of 64 atoms of the bulk crystal, at the slab's calculated lattice. The scales' crystals have lattices of their own, so even a pure metal's line can differ a little from the one that sets its scale.", "binding_energy_eV": {"Mo 3d5/2": {"r²SCAN": 227.9, "RPBE": 227.9, "PBEsol": 227.9}}, "clean_face's_work_function_eV": {"r²SCAN": 5.09, "RPBE": 4.9, "PBEsol": 5.16}, "work_function_with_the_species_in_r²SCAN_eV": 5.22}, "lines": [{"line": "As 3d5/2", "atom": "As1", "which_is": "As in AsH, bonded to H, and to 3 Mo of the surface", "atoms_like_it_with_itself": 1, "bond_lengths_ang": {"H": [1.56], "surface Mo": [2.52, 2.62, 2.79]}, "height_over_the_clean_face's_outermost_heavy_atom_ang": 1.0, "binding_energy_eV": {"r²SCAN": 40.29, "RPBE": 40.45, "PBEsol": 40.48}, "shifts": [{"from": "free AsH3's As bonded to 3 H", "eV": {"r²SCAN": -3.56, "RPBE": -3.57, "PBEsol": -3.27}, "initial-state_part_in_r²SCAN_eV": 0.52, "final-state_part_in_r²SCAN_eV": -4.08}], "in_r²SCAN": {"bader_charge_without_and_with_the_hole_e": [-0.02, -0.23], "species'_gain_of_bader_electrons_with_the_hole": 1.03, "correction_for_the_hole's_images_already_included_eV": 0.0}}, {"line": "Mo 3d5/2", "atom": "Mo2", "which_is": "surface Mo bonded to H, O and 10 Mo, and to As of the species", "atoms_like_it_with_itself": 2, "bond_lengths_ang": {"H": [1.86], "O": [2.1], "Mo": "2.65 to 3.24", "species As": [2.62]}, "height_over_the_clean_face's_outermost_heavy_atom_ang": -1.1, "binding_energy_eV": {"r²SCAN": 228.07, "RPBE": 228.02, "PBEsol": 228.01}, "shifts": [{"from": "the substrate's own line", "eV": {"r²SCAN": 0.17, "RPBE": 0.13, "PBEsol": 0.12}, "initial-state_part_in_r²SCAN_eV": 0.24, "final-state_part_in_r²SCAN_eV": -0.07}], "in_r²SCAN": {"bader_charge_without_and_with_the_hole_e": [0.59, 0.11], "correction_for_the_hole's_images_already_included_eV": 0.0}}, {"line": "Mo 3d5/2", "atom": "Mo3", "which_is": "surface Mo bonded to H, O and 10 Mo", "atoms_like_it_with_itself": 2, "bond_lengths_ang": {"H": [1.99], "O": [2.04], "Mo": "2.61 to 3.22"}, "height_over_the_clean_face's_outermost_heavy_atom_ang": -1.2, "binding_energy_eV": {"r²SCAN": 228.05, "RPBE": 228.01, "PBEsol": 228.0}, "shifts": [{"from": "the substrate's own line", "eV": {"r²SCAN": 0.16, "RPBE": 0.11, "PBEsol": 0.1}, "initial-state_part_in_r²SCAN_eV": 0.25, "final-state_part_in_r²SCAN_eV": -0.09}], "in_r²SCAN": {"bader_charge_without_and_with_the_hole_e": [0.46, 0.01], "correction_for_the_hole's_images_already_included_eV": 0.0}}, {"line": "Mo 3d5/2", "atom": "Mo4", "which_is": "surface Mo bonded to H, 2 O and 10 Mo, and to As of the species", "atoms_like_it_with_itself": 1, "bond_lengths_ang": {"H": [2.03], "O": [2.08, 2.09], "Mo": "2.67 to 3.20", "species As": [2.79]}, "height_over_the_clean_face's_outermost_heavy_atom_ang": -1.0, "binding_energy_eV": {"r²SCAN": 228.35, "RPBE": 228.31, "PBEsol": 228.3}, "shifts": [{"from": "the substrate's own line", "eV": {"r²SCAN": 0.46, "RPBE": 0.41, "PBEsol": 0.4}, "initial-state_part_in_r²SCAN_eV": 0.56, "final-state_part_in_r²SCAN_eV": -0.1}], "in_r²SCAN": {"bader_charge_without_and_with_the_hole_e": [0.71, 0.24], "correction_for_the_hole's_images_already_included_eV": 0.0}}, {"line": "Mo 3d5/2", "atom": "Mo5", "which_is": "surface Mo bonded to 2 O, H and 10 Mo", "atoms_like_it_with_itself": 2, "bond_lengths_ang": {"O": [2.04, 2.06], "H": [2.05], "Mo": "2.67 to 3.17"}, "height_over_the_clean_face's_outermost_heavy_atom_ang": -1.1, "binding_energy_eV": {"r²SCAN": 228.35, "RPBE": 228.29, "PBEsol": 228.28}, "shifts": [{"from": "the substrate's own line", "eV": {"r²SCAN": 0.46, "RPBE": 0.4, "PBEsol": 0.38}, "initial-state_part_in_r²SCAN_eV": 0.54, "final-state_part_in_r²SCAN_eV": -0.08}], "in_r²SCAN": {"bader_charge_without_and_with_the_hole_e": [0.73, 0.26], "correction_for_the_hole's_images_already_included_eV": 0.0}}], "agreement_of_the_functionals": {"shifts_whose_sign_they_agree_on": 5, "shifts_whose_sign_they_disagree_on": 0, "their_mean_span": "0.11 eV, or 11% of the shifts' mean size"}, "clean_face's_top_atoms'_binding_energies_in_r²SCAN_eV": ["Mo bonded to 2 O and 10 Mo, 1.1 Å deep: 228.29", "Mo bonded to O and 10 Mo, 1.2 Å deep: 228.05", "Mo bonded to 14 Mo, 3.4 Å deep: 228.01"], "structure": {"about": "In Å, with z along the outward normal. The atoms with lines are numbered, and the rest of the species and the slab's nearest atoms follow.", "cell_ang": [[10.891, 0.0, 0.0], [-3.63, 10.268, 0.0], [0.0, 0.0, 19.0]], "atoms": ["As1 0.00 0.00 0.00", "Mo2 0.10 1.59 -2.07", "Mo3 2.82 -6.08 -2.18", "Mo4 -1.61 -1.02 -2.04", "Mo5 -0.70 -3.61 -2.12", "H -1.40 -0.68 -0.05", "H -1.08 2.59 -1.04", "O 4.29 -5.27 -1.02", "O -2.15 -2.74 -0.98", "H 0.75 -2.68 -1.00", "O -1.21 -5.26 -1.01", "O -3.16 -0.09 -1.02", "O 1.66 2.47 -0.98", "Mo 1.06 -0.98 -2.06", "Mo 0.22 -6.17 -2.14", "Mo -2.55 1.53 -2.14", "Mo 1.96 -3.54 -2.16", "Mo 3.85 -4.88 -4.35", "Mo 2.04 -7.44 -4.38", "Mo -1.59 -4.88 -4.35", "Mo -0.68 0.25 -4.35", "Mo 0.20 -2.30 -4.36", "Mo 1.14 2.83 -4.36", "Mo -2.51 -2.32 -4.36", "Mo -3.51 -3.50 -2.23", "O 2.65 -0.11 -0.96", "Mo -4.43 -0.97 -2.24", "Mo 2.96 1.49 -2.16", "Mo 5.69 -6.22 -2.16", "Mo 1.12 -4.87 -4.39"]}, "run_times": ["the ground state of a slab in VASP, in PBEsol and then RPBE and then r²SCAN (76 atoms): 2,557 s on 16 vCPUs (AMD EPYC).", "a core hole of a slab in VASP, in PBEsol and then RPBE and then r²SCAN, 5 runs (76 atoms): 2,093 to 3,365 s each on 16 vCPUs (AMD EPYC, Intel Xeon)."]}